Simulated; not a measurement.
{"formula": "SrCrF6", "space_group": "C2/m", "property": "relaxed structure and formation energy", "method": {"name": "r²SCAN+U (U = 1 eV on Cr)", "program": "dft", "known_error": "On oxides and halides with a U in our tests, it missed measured formation enthalpies by 0.03 eV per atom and volumes by 1% on average. Its competing phases and elements may have used any of our builds. Put on one zero, their energies agreed within 0.13 meV per atom in nine of ten, but about one magnetic run in fifty ended in another state."}, "notes": ["The hull is built from a list of measured and predicted phases of these elements, in the same method. Most of those were relaxed by a learned potential and then loosely by DFT, which in a few left the potential's cell as it was.", "The energies of the metals with a U, and of O₂, F₂ and Cl₂, each have a shift that is fitted to measured formation enthalpies.", "In our tests on fluorides of Cr and Co, the method favoured the metal's higher valence by about 0.2 eV per metal atom, which bears on the energy above the hull.", "A label such as F1 counts that element's sites, in the structure's order.", "The formation energy is relative to fcc Sr (ferromagnetic in r²SCAN, unlike the real metal; the moments lower that metal by about 8 meV per Sr atom), Cr's fitted energy and F₂'s fitted energy.", "In our tests on five chlorides and bromides, the gap in r²SCAN with a U was up to 1.5 eV too narrow. We have tested no fluoride, whose gap may be several eV too narrow.", "r²SCAN+U can choose the wrong magnetic order, or give one to a crystal that really has none.", "With a U, an order of the d orbitals can distort a crystal far more than it really does."], "caution": "Some of these results are doubtful; see the notes after them.", "structure": {"cell": {"a": 6.209, "b": 7.19, "c": 4.6, "beta": 103.1}, "sites": [["Sr", "2a", 0, 0, 0], ["Cr", "2d", 0, 0.5, 0.5], ["F", "4i", 0.219, 0, 0.5764], ["F", "8j", 0.1013, 0.3251, 0.7798]], "relaxed_in": "r²SCAN+U (U = 1 eV on Cr)", "before_relaxation": {"source": "a measured one from the Crystallography Open Database", "space_group": "R-3m", "cell": {"a": 7.109, "c": 6.863}, "sites": [["Sr", "3a", 0, 0, 0], ["Cr", "3b", 0, 0, 0.5], ["F", "18h", 0.125, 0.875, 0.638]]}}, "values": {"formation_energy_eV_per_atom": -3.308, "energy_above_hull_meV_per_atom": 0, "band_gap_eV": 0.99, "gap_is_direct": true, "least_direct_gap_eV": 0.99, "density_g_per_cm3": 4.21, "volume_Å3_per_atom": 12.5, "magnetic_order": "ferromagnetic", "kind_of_order_is_decided_in_this_method": false, "net_moment_μB_per_formula_unit": 2.0, "dimensions_of_bonding": 3, "is_polar": false, "nearest_neighbours_Å": {"Cr–F": 1.81, "Sr–F": 2.62}, "neighbours": {"Sr": "12 F at 2.62 to 2.76 Å", "Cr": "6 F (4 at 1.81 and 2 at 1.86 Å) [CrF₆ octahedron, angles 87 to 93°]", "F1": "1 Cr at 1.86 Å and 2 Sr at 2.62 and 2.69 Å", "F2": "1 Cr at 1.81 Å and 2 Sr at 2.68 and 2.76 Å"}, "shortest_distances_of_other_pairs_Å": {"Sr–Cr": 3.42}, "lowest_mixture_of_other_formulas": [{"formula": "SrCr2F10", "space_group": "C2", "share_of_atoms": 0.812, "formation_energy_eV_per_atom": -3.013, "structure_is_by_analogy": true}, {"formula": "SrF2", "space_group": "Fm-3m", "share_of_atoms": 0.188, "formation_energy_eV_per_atom": -4.254, "structure_is_from": "the Materials Project"}], "energy_above_that_mixture_meV_per_atom": -62}, "measured": ["Measured at an unlisted temperature, in space group R-3m: a = 7.109 Å and c = 6.863 Å (Siebert and Hoppe, Zeitschrift für anorganische und allgemeine Chemie 391, 126, 1972; COD 1525279). The relaxed volume is 0.1% smaller. The relaxed crystal is less symmetric than the measured one: its cell's shape differs by strains of up to 2.2%, and its atoms are displaced by up to 0.18 Å.", "Measured on SrCrF6 (R-3m): volume 12.52 Å³/atom (diffraction)."], "notes_on_the_results": {"notes": ["DFT reaches this structure both by itself and after a learned potential has taken the relaxation's first steps. No distortion of lower symmetry was looked for, except any that an order of spins or orbitals brings, so the crystal may be unstable against one.", "The crystal's relaxation began in space group R-3m with 8 atoms in the primitive cell, and didn't keep that symmetry.", "Through its 12 F, Sr shares faces with 2 Cr, edges with 6 Sr, and corners with 6 Cr. Through its 6 F, Cr shares faces with 2 Sr, and corners with 6 Sr.", "Another structure of this formula, one built by analogy in space group R-3, lies 31 meV per atom above the crystal.", "The magnetic order is undecided, since the lowest states are too close to rank with confidence.", "The gap depends on the order: in r²SCAN+U and on the same k-points, another state, with opposed spins and no net moment, has a gap that is 0.14 eV wider.", "Occupations of the d shells' natural orbitals, out of 1 for each spin, with U = 1 eV on Cr: Cr, majority 0.97, 0.96, 0.36, 0.31, 0.28 and minority 0.29, 0.28, 0.19, 0.15 × 2.", "The electrons with a U may settle in several states, and this is the lowest that a search found in this cell. The orbitals with a U have less symmetry than the starting structure, and the atoms were free to follow.", "The band gap is direct, at the zone-boundary point k = (0, 1, 0). Both edges of the gap belong to the majority spin. Here k is in the reciprocal axes of the conventional cell."]}, "run_times": {"relaxation_and_ground_state": ["r²SCAN+U single point, 2 runs (8 atoms, 100 k-points, spin-polarised): 10 to 12 s each on 4 vCPUs (AMD EPYC).", "r²SCAN+U search for the lowest filling of the orbitals, 5 runs (8 atoms, spin-polarised, light settings): from 6 s to 37 s (both of those: 24 k-points) on 4 vCPUs (AMD EPYC), summing to 2.3 min.", "r²SCAN+U single point, 20 runs (8 atoms): from 6 s (48 k-points, spin-polarised, light settings) to 16 s (96 k-points, spin-polarised) on 4 vCPUs (AMD EPYC), summing to 3.5 min.", "r²SCAN+U single point, 8 runs (spin-polarised): from 8 s (16 atoms, 90 k-points, light settings) to 20 s (32 atoms, 96 k-points) on 16 vCPUs (AMD EPYC), summing to 93 s.", "r²SCAN+U relaxation, 3 runs (8 atoms, spin-polarised): from 18 s (60 k-points, 4 steps) to 29 s (160 k-points, 8 steps) on 4 vCPUs (AMD EPYC), summing to 69 s.", "r²SCAN+U relaxation, 5 runs (spin-polarised): from 12 s (8 atoms, 96 k-points, 8 steps) to 24 s (16 atoms, 192 k-points, 2 steps) on 16 vCPUs (AMD EPYC), summing to 77 s.", "r²SCAN+U single point with band energies, 2 runs (8 atoms, 384 k-points, spin-polarised): 8 s (bands at 5 k-points) and 12 s (bands at 352 k-points) on 16 vCPUs (AMD EPYC).", "Together these used 80 vCPU-minutes."]}}